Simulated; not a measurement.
{"material": "amorphous Sr₀.₉Nb₀.₁O₁.₁₅ on GaP", "family": "amorphous insulators on silicon, germanium and other cubic channels", "design": {"channel": "GaP", "host": "Sr", "guest": "Nb", "share": 0.1, "nitrogen": 0}, "what": "one periodic stack of amorphous Sr₀.₉Nb₀.₁O₁.₁₅ and GaP(001), with two interfaces", "formula": "Ga48Nb6Sr49O76P40", "method": "A stack is periodic, with two abrupt interfaces on GaP(001), and has no native oxide, interlayer, hydrogen or fixed charge. Both of the channel's faces end in Ga. The insulator has just enough extra anions to take the electrons of the faces' cut bonds. The insulator was melted and quenched between the faces by the learned potential PET-MAD, with every mass set to 25 u, under restraints that keep the channel whole, its back bonds free of anions, the anions apart and the film unpolarised. Then r²SCAN relaxed it for up to about eight steps at one k-point, with the channel's inner planes held, and lined up the two sides by the potentials at their atoms. The insulator's edges are medians over 6 cells of the glass alone, which PET-MAD quenched and r²SCAN relaxed. They are from PBE0 with 1/ε∞ of exact exchange, in one snapshot of PET-MAD's zero-point and 300 K vibrations. The channel's edges are HSE06's at r²SCAN's lattice, with the valence edge raised as spin–orbit coupling raises r²SCAN's. The code is our DFT code, but for the channel's lattice and spin–orbit shift and the glass's ε∞, which are VASP's.", "check_against_measurements": {"summary": "This method failed its check, against internal photoemission from one group on 12 channels and photoemission from seven groups on silicon. Between channels, a change in the insulator's conduction edge over the channel's valence edge was 0.68 eV off (root mean square), where 0.5 was allowed and predicting no change gives 0.70. A change of insulator was 0.69 eV off for electrons, against 0.64, and 0.87 for holes, against 0.92. Without silica, both were about twice as far off as predicting no change. Against internal photoemission, the conduction edges of insulators other than silica lay 0.5 eV too low on silicon, on average, and 0.5 eV too high on germanium. Barriers for holes were 0.7 eV too high on average, and Al₂O₃'s and HfO₂'s on silicon 0.9 to 2.3 eV too high. Nine of the alloy channels weren't compared, SiGe among them. The channel's gap, which the barrier for electrons subtracts, is unchecked, as are the density, the permittivity and the bonds.", "properties": {}}, "caveats": ["The potential feels no long-range field, and it sets where the ions near the interface end up, and so the interface's dipole. Melting eight pairs again in r²SCAN moved their mean barriers by up to 0.7 eV, and the standard errors leave that out.", "A stack has a gap if r²SCAN gives it over 0.3 eV at its one k-point. The others are averaged in, and the mean is unsound if they are the majority.", "By our own rule, a cell is partly crystallised if its cations' strongest Bragg peak is over half a perfect crystal's. Glassy ones have 0.15 to 0.4 of it, and some lie between.", "The hybrid's gaps of these glasses can miss those of real films by about 2 eV either way. Silica's is 9.9 eV against a measured 8.9 (Afanas'ev and Stesmans, 2000)."], "this_stack": {"electron_barrier_ev": 0.141, "hole_barrier_ev": 2.027, "r2scan_gap_at_one_k_point_ev": 2.068}, "mean_of_all_stacks": {"electron_barrier_ev": 0.471, "hole_barrier_ev": 1.696, "percent_with_a_gap": 100.0}, "partly_crystallised": false, "strongest_bragg_peak_of_the_cations": 0.362, "mean_atom_of_the_channel_faces": {"bonds_to_insulator_anions": 2.0, "bonds_to_insulator_cations": 0.0, "bonds_along_the_face": 0.0, "share_with_under_four_bonds": 0.0}, "largest_force_left_ev_angstrom": 0.062, "quench_ps": 14.1, "structure_from_learned_potential": {"lattice_angstrom": [[10.9, 0.0, 0.0], [0.0, 10.9, 0.0], [0.0, 0.0, 36.702]], "sites_fractional": [["Ga", 0.0265, 0.0209, 0.3744], ["Ga", 0.2425, 0.2402, 0.376], ["Ga", 0.9647, 0.4665, 0.3754], ["Ga", 0.2938, 0.7852, 0.3756], ["Ga", 0.5051, 0.012, 0.3672], ["Ga", 0.7391, 0.2467, 0.3647], ["Ga", 0.5169, 0.517, 0.3731], ["Ga", 0.7362, 0.7366, 0.3716], ["P", 0.1251, 0.3782, 0.3384], ["P", 0.3713, 0.1333, 0.3342], ["P", 0.1351, 0.8781, 0.3381], ["P", 0.3765, 0.6291, 0.3364], ["P", 0.619, 0.3812, 0.3323], ["P", 0.8786, 0.1185, 0.335], ["P", 0.6316, 0.8789, 0.3341], ["P", 0.8752, 0.6203, 0.3367], ["Ga", 0.0041, 0.2514, 0.2986], ["Ga", 0.2508, 0.0014, 0.2973], ["Ga", 0.004, 0.7508, 0.2994], ["Ga", 0.2484, 0.5034, 0.2991], ["Ga", 0.4978, 0.2526, 0.2964], ["Ga", 0.7533, 0.0009, 0.2965], ["Ga", 0.5014, 0.7495, 0.2978], ["Ga", 0.7514, 0.5018, 0.2966], ["P", 0.125, 0.125, 0.2599], ["P", 0.375, 0.375, 0.2599], ["P", 0.125, 0.625, 0.2599], ["P", 0.375, 0.875, 0.2599], ["P", 0.625, 0.125, 0.2599], ["P", 0.875, 0.375, 0.2599], ["P", 0.625, 0.625, 0.2599], ["P", 0.875, 0.875, 0.2599], ["Ga", 0.0, 0.0, 0.2227], ["Ga", 0.25, 0.25, 0.2227], ["Ga", 0.0, 0.5, 0.2227], ["Ga", 0.25, 0.75, 0.2227], ["Ga", 0.5, 0.0, 0.2227], ["Ga", 0.75, 0.25, 0.2227], ["Ga", 0.5, 0.5, 0.2227], ["Ga", 0.75, 0.75, 0.2227], ["P", 0.125, 0.375, 0.1856], ["P", 0.375, 0.125, 0.1856], ["P", 0.125, 0.875, 0.1856], ["P", 0.375, 0.625, 0.1856], ["P", 0.625, 0.375, 0.1856], ["P", 0.875, 0.125, 0.1856], ["P", 0.625, 0.875, 0.1856], ["P", 0.875, 0.625, 0.1856], ["Ga", 0.0, 0.25, 0.1485], ["Ga", 0.25, 0.0, 0.1485], ["Ga", 0.0, 0.75, 0.1485], ["Ga", 0.25, 0.5, 0.1485], ["Ga", 0.5, 0.25, 0.1485], ["Ga", 0.75, 0.0, 0.1485], ["Ga", 0.5, 0.75, 0.1485], ["Ga", 0.75, 0.5, 0.1485], ["P", 0.125, 0.125, 0.1114], ["P", 0.375, 0.375, 0.1114], ["P", 0.125, 0.625, 0.1114], ["P", 0.375, 0.875, 0.1114], ["P", 0.625, 0.125, 0.1114], ["P", 0.875, 0.375, 0.1114], ["P", 0.625, 0.625, 0.1114], ["P", 0.875, 0.875, 0.1114], ["Ga", 0.0051, 0.9959, 0.0744], ["Ga", 0.2557, 0.2468, 0.0742], ["Ga", 0.0038, 0.501, 0.0744], ["Ga", 0.2538, 0.7521, 0.0718], ["Ga", 0.4991, 0.9954, 0.0737], ["Ga", 0.7518, 0.248, 0.0759], ["Ga", 0.5001, 0.4977, 0.073], ["Ga", 0.7564, 0.7436, 0.0749], ["P", 0.1314, 0.3755, 0.0393], ["P", 0.3818, 0.1255, 0.0339], ["P", 0.1259, 0.8787, 0.0324], ["P", 0.3848, 0.6289, 0.0338], ["P", 0.6307, 0.3668, 0.0369], ["P", 0.881, 0.1273, 0.041], ["P", 0.6286, 0.8641, 0.0393], ["P", 0.8857, 0.6275, 0.0359], ["Ga", 0.9945, 0.2618, 0.0044], ["Ga", 0.2261, 0.0347, 0.9975], ["Ga", 0.9857, 0.7665, 0.9942], ["Ga", 0.2439, 0.5071, 0.0017], ["Ga", 0.5457, 0.2171, 0.9983], ["Ga", 0.7613, 0.9919, 0.0084], ["Ga", 0.5518, 0.7165, 0.9977], ["Ga", 0.7743, 0.4804, 0.0035], ["O", 0.9591, 0.2451, 0.5578], ["Sr", 0.9686, 0.5446, 0.5209], ["Sr", 0.7772, 0.1777, 0.5149], ["O", 0.2509, 0.7066, 0.4176], ["Sr", 0.7698, 0.9866, 0.4233], ["Sr", 0.7674, 0.7375, 0.9344], ["O", 0.4539, 0.2498, 0.632], ["O", 0.9985, 0.7508, 0.4978], ["O", 0.553, 0.2745, 0.5343], ["Nb", 0.0579, 0.545, 0.9311], ["Sr", 0.7222, 0.9537, 0.8569], ["O", 0.9854, 0.5578, 0.5882], ["O", 0.8615, 0.8912, 0.9812], ["O", 0.6261, 0.1298, 0.3888], ["O", 0.8855, 0.3805, 0.8004], ["O", 0.8731, 0.489, 0.6504], ["O", 0.7303, 0.2042, 0.7209], ["Sr", 0.9632, 0.3137, 0.4472], ["O", 0.1069, 0.3921, 0.9148], ["Sr", 0.7766, 0.2101, 0.9295], ["Sr", 0.277, 0.4859, 0.4402], ["O", 0.2117, 0.4309, 0.657], ["Sr", 0.776, 0.0062, 0.6943], ["Sr", 0.9315, 0.066, 0.5976], ["O", 0.1984, 0.8805, 0.8631], ["O", 0.6827, 0.4597, 0.597], ["O", 0.3827, 0.5521, 0.4936], ["Sr", 0.0037, 0.7594, 0.868], ["Sr", 0.7638, 0.1884, 0.7821], ["O", 0.4059, 0.3152, 0.73], ["Sr", 0.3595, 0.2985, 0.7918], ["O", 0.6108, 0.123, 0.8871], ["O", 0.928, 0.8529, 0.7092], ["O", 0.1989, 0.7536, 0.6599], ["Sr", 0.4072, 0.4604, 0.6322], ["O", 0.7705, 0.9941, 0.5546], ["Sr", 0.5239, 0.518, 0.7459], ["O", 0.7497, 0.9603, 0.7918], ["O", 0.836, 0.3544, 0.3934], ["O", 0.4639, 0.9001, 0.8784], ["Sr", 0.3475, 0.3978, 0.537], ["O", 0.341, 0.8745, 0.496], ["Sr", 0.0623, 0.3629, 0.6136], ["Sr", 0.026, 0.7385, 0.4316], ["Nb", 0.1045, 0.2287, 0.5266], ["O", 0.1145, 0.9281, 0.5897], ["O", 0.5806, 0.261, 0.8163], ["Sr", 0.8873, 0.305, 0.6885], ["O", 0.6639, 0.5894, 0.9782], ["O", 0.5005, 0.454, 0.419], ["O", 0.2018, 0.2601, 0.571], ["O", 0.0236, 0.5084, 0.4208], ["O", 0.1042, 0.5823, 0.9807], ["O", 0.528, 0.7907, 0.954], ["O", 0.0054, 0.136, 0.4914], ["Sr", 0.6314, 0.2372, 0.5974], ["Sr", 0.8832, 0.7729, 0.7719], ["O", 0.6959, 0.6724, 0.7494], ["Sr", 0.175, 0.5881, 0.6982], ["O", 0.4604, 0.9482, 0.5788], ["O", 0.3427, 0.5747, 0.5801], ["O", 0.8759, 0.3605, 0.9791], ["O", 0.6214, 0.6913, 0.4913], ["Nb", 0.0181, 0.4579, 0.7767], ["Sr", 0.5167, 0.4753, 0.9366], ["O", 0.7554, 0.7321, 0.8662], ["O", 0.3675, 0.6665, 0.7281], ["O", 0.3461, 0.0923, 0.8261], ["Sr", 0.2688, 0.657, 0.7852], ["Sr", 0.788, 0.8173, 0.5137], ["O", 0.6044, 0.651, 0.3897], ["Sr", 0.5382, 0.6763, 0.8451], ["O", 0.65, 0.0715, 0.4714], ["Sr", 0.8259, 0.5136, 0.8514], ["O", 0.1532, 0.6313, 0.8974], ["Sr", 0.2671, 0.481, 0.8637], ["O", 0.8994, 0.5589, 0.9127], ["Sr", 0.4712, 0.0478, 0.5195], ["Nb", 0.5555, 0.2663, 0.8659], ["O", 0.008, 0.7582, 0.9434], ["Sr", 0.7152, 0.563, 0.441], ["Sr", 0.389, 0.8407, 0.6814], ["O", 0.107, 0.1562, 0.3933], ["Sr", 0.2033, 0.0592, 0.446], ["Sr", 0.5024, 0.0105, 0.9384], ["O", 0.991, 0.6213, 0.8167], ["O", 0.242, 0.1246, 0.5113], ["Sr", 0.6567, 0.9073, 0.604], ["O", 0.3097, 0.2532, 0.4225], ["O", 0.2782, 0.9946, 0.9512], ["O", 0.8015, 0.7672, 0.4172], ["O", 0.102, 0.1538, 0.9786], ["Sr", 0.1382, 0.9092, 0.5229], ["O", 0.8071, 0.4137, 0.4874], ["O", 0.7395, 0.0832, 0.6345], ["Sr", 0.0919, 0.9438, 0.6688], ["O", 0.4023, 0.9106, 0.3962], ["Sr", 0.4307, 0.7201, 0.5357], ["O", 0.5707, 0.9405, 0.7024], ["O", 0.2943, 0.0409, 0.6762], ["O", 0.3192, 0.4558, 0.9611], ["O", 0.0005, 0.5906, 0.7427], ["Sr", 0.5148, 0.1612, 0.6914], ["Sr", 0.0292, 0.9817, 0.9376], ["O", 0.6661, 0.3786, 0.8867], ["O", 0.4247, 0.6026, 0.8912], ["Sr", 0.5288, 0.2451, 0.4386], ["Sr", 0.2162, 0.249, 0.6944], ["O", 0.0453, 0.3436, 0.7384], ["O", 0.3951, 0.306, 0.8785], ["O", 0.786, 0.6393, 0.5555], ["O", 0.0264, 0.1727, 0.6557], ["O", 0.9972, 0.9593, 0.42], ["O", 0.6632, 0.0973, 0.9804], ["O", 0.4971, 0.249, 0.9518], ["Sr", 0.4492, 0.754, 0.4492], ["Nb", 0.812, 0.5741, 0.605], ["Sr", 0.3076, 0.0855, 0.6071], ["Sr", 0.3216, 0.7592, 0.9235], ["Sr", 0.5776, 0.8549, 0.7601], ["Sr", 0.6428, 0.4913, 0.5269], ["O", 0.4289, 0.5265, 0.8057], ["O", 0.7614, 0.7138, 0.6311], ["Sr", 0.2708, 0.258, 0.9391], ["Sr", 0.8302, 0.6626, 0.6935], ["Nb", 0.3459, 0.9353, 0.8428], ["O", 0.1248, 0.3757, 0.5008], ["Sr", 0.1618, 0.7011, 0.6005], ["O", 0.8683, 0.0303, 0.8999], ["O", 0.174, 0.4447, 0.7992], ["O", 0.4007, 0.8254, 0.8066]]}, "structure_after_r2scan": {"lattice_angstrom": [[10.9, 0.0, 0.0], [0.0, 10.9, 0.0], [0.0, 0.0, 36.702]], "sites_fractional": [["Ga", 0.0196, 0.0164, 0.3728], ["Ga", 0.2362, 0.2363, 0.3759], ["Ga", 0.9622, 0.4637, 0.3751], ["Ga", 0.2859, 0.7863, 0.3729], ["Ga", 0.5044, 0.0121, 0.3654], ["Ga", 0.7366, 0.2451, 0.3642], ["Ga", 0.5116, 0.5148, 0.3707], ["Ga", 0.7326, 0.7341, 0.3715], ["P", 0.1234, 0.3775, 0.3379], ["P", 0.3695, 0.135, 0.3335], ["P", 0.1309, 0.8783, 0.336], ["P", 0.372, 0.6289, 0.3349], ["P", 0.6181, 0.3802, 0.3313], ["P", 0.8757, 0.1185, 0.3339], ["P", 0.6317, 0.878, 0.3333], ["P", 0.8741, 0.6198, 0.3366], ["Ga", 0.0034, 0.2506, 0.2985], ["Ga", 0.2502, 0.0016, 0.2969], ["Ga", 0.002, 0.749, 0.299], ["Ga", 0.2465, 0.5018, 0.2985], ["Ga", 0.4972, 0.2519, 0.2958], ["Ga", 0.7523, 0.0002, 0.2959], ["Ga", 0.5009, 0.7489, 0.2976], ["Ga", 0.7513, 0.5017, 0.2965], ["P", 0.125, 0.125, 0.2599], ["P", 0.375, 0.375, 0.2599], ["P", 0.125, 0.625, 0.2599], ["P", 0.375, 0.875, 0.2599], ["P", 0.625, 0.125, 0.2599], ["P", 0.875, 0.375, 0.2599], ["P", 0.625, 0.625, 0.2599], ["P", 0.875, 0.875, 0.2599], ["Ga", 0.0, 0.0, 0.2227], ["Ga", 0.25, 0.25, 0.2227], ["Ga", 0.0, 0.5, 0.2227], ["Ga", 0.25, 0.75, 0.2227], ["Ga", 0.5, 0.0, 0.2227], ["Ga", 0.75, 0.25, 0.2227], ["Ga", 0.5, 0.5, 0.2227], ["Ga", 0.75, 0.75, 0.2227], ["P", 0.125, 0.375, 0.1856], ["P", 0.375, 0.125, 0.1856], ["P", 0.125, 0.875, 0.1856], ["P", 0.375, 0.625, 0.1856], ["P", 0.625, 0.375, 0.1856], ["P", 0.875, 0.125, 0.1856], ["P", 0.625, 0.875, 0.1856], ["P", 0.875, 0.625, 0.1856], ["Ga", 0.0, 0.25, 0.1485], ["Ga", 0.25, 0.0, 0.1485], ["Ga", 0.0, 0.75, 0.1485], ["Ga", 0.25, 0.5, 0.1485], ["Ga", 0.5, 0.25, 0.1485], ["Ga", 0.75, 0.0, 0.1485], ["Ga", 0.5, 0.75, 0.1485], ["Ga", 0.75, 0.5, 0.1485], ["P", 0.125, 0.125, 0.1114], ["P", 0.375, 0.375, 0.1114], ["P", 0.125, 0.625, 0.1114], ["P", 0.375, 0.875, 0.1114], ["P", 0.625, 0.125, 0.1114], ["P", 0.875, 0.375, 0.1114], ["P", 0.625, 0.625, 0.1114], ["P", 0.875, 0.875, 0.1114], ["Ga", 0.0021, 0.9984, 0.0745], ["Ga", 0.2525, 0.2491, 0.0736], ["Ga", 0.0014, 0.5025, 0.0744], ["Ga", 0.2512, 0.7536, 0.0722], ["Ga", 0.4959, 0.9971, 0.0734], ["Ga", 0.7485, 0.2507, 0.0757], ["Ga", 0.4983, 0.4986, 0.0731], ["Ga", 0.755, 0.744, 0.0749], ["P", 0.1234, 0.375, 0.0383], ["P", 0.374, 0.1247, 0.033], ["P", 0.1194, 0.8783, 0.0328], ["P", 0.3796, 0.629, 0.0346], ["P", 0.625, 0.3666, 0.0363], ["P", 0.8756, 0.1282, 0.0407], ["P", 0.6237, 0.8627, 0.0397], ["P", 0.8823, 0.6271, 0.0351], ["Ga", 0.9845, 0.2619, 0.0025], ["Ga", 0.2119, 0.0342, 0.997], ["Ga", 0.9752, 0.7737, 0.994], ["Ga", 0.2386, 0.5073, 0.0018], ["Ga", 0.5362, 0.2167, 0.9972], ["Ga", 0.7534, 0.993, 0.0086], ["Ga", 0.5442, 0.7157, 0.9981], ["Ga", 0.7675, 0.4816, 0.0024], ["O", 0.9184, 0.2304, 0.5592], ["Sr", 0.9297, 0.5481, 0.5223], ["Sr", 0.7413, 0.1744, 0.5141], ["O", 0.2412, 0.7101, 0.415], ["Sr", 0.7628, 0.9853, 0.4236], ["Sr", 0.7511, 0.7493, 0.9345], ["O", 0.413, 0.241, 0.6308], ["O", 0.9667, 0.7518, 0.4986], ["O", 0.5181, 0.2673, 0.5316], ["Nb", 0.0406, 0.5541, 0.9302], ["Sr", 0.6912, 0.9489, 0.8558], ["O", 0.9422, 0.5554, 0.5887], ["O", 0.8549, 0.8955, 0.981], ["O", 0.6237, 0.1294, 0.3878], ["O", 0.8394, 0.3823, 0.8007], ["O", 0.8273, 0.4844, 0.6502], ["O", 0.6806, 0.205, 0.7196], ["Sr", 0.9404, 0.3259, 0.4497], ["O", 0.0977, 0.4012, 0.9166], ["Sr", 0.7479, 0.2003, 0.929], ["Sr", 0.2698, 0.4894, 0.4349], ["O", 0.1623, 0.4213, 0.6573], ["Sr", 0.7237, 0.002, 0.6943], ["Sr", 0.8833, 0.0548, 0.5986], ["O", 0.1459, 0.9015, 0.865], ["O", 0.6529, 0.4432, 0.593], ["O", 0.36, 0.5402, 0.4919], ["Sr", 0.9694, 0.7586, 0.8669], ["Sr", 0.7197, 0.1891, 0.7811], ["O", 0.3564, 0.3146, 0.7307], ["Sr", 0.3171, 0.2962, 0.7931], ["O", 0.5823, 0.1154, 0.8849], ["O", 0.8796, 0.849, 0.7076], ["O", 0.1545, 0.749, 0.6595], ["Sr", 0.3505, 0.4463, 0.629], ["O", 0.7267, 0.9923, 0.553], ["Sr", 0.4735, 0.5191, 0.7469], ["O", 0.7095, 0.9586, 0.7905], ["O", 0.8345, 0.3526, 0.392], ["O", 0.4191, 0.8953, 0.8797], ["Sr", 0.3081, 0.3912, 0.5344], ["O", 0.2996, 0.8819, 0.4912], ["Sr", 0.0101, 0.3563, 0.6146], ["Sr", 0.0148, 0.7352, 0.4324], ["Nb", 0.065, 0.227, 0.5294], ["O", 0.0712, 0.9248, 0.59], ["O", 0.541, 0.263, 0.8162], ["Sr", 0.8433, 0.3064, 0.6904], ["O", 0.6577, 0.5933, 0.9781], ["O", 0.4915, 0.4497, 0.4162], ["O", 0.1612, 0.2667, 0.5731], ["O", 0.0234, 0.5068, 0.42], ["O", 0.1145, 0.5926, 0.9768], ["O", 0.5136, 0.7884, 0.9544], ["O", 0.9727, 0.1393, 0.4902], ["Sr", 0.5896, 0.2224, 0.5963], ["Sr", 0.8375, 0.7696, 0.7705], ["O", 0.6462, 0.6731, 0.7479], ["Sr", 0.128, 0.5827, 0.698], ["O", 0.4165, 0.9455, 0.5759], ["O", 0.3, 0.5728, 0.5769], ["O", 0.8659, 0.3606, 0.9774], ["O", 0.5845, 0.6969, 0.4899], ["Nb", 0.9737, 0.4564, 0.7773], ["Sr", 0.5119, 0.477, 0.9369], ["O", 0.7185, 0.7294, 0.8653], ["O", 0.315, 0.6647, 0.7294], ["O", 0.3117, 0.0922, 0.8269], ["Sr", 0.2179, 0.6552, 0.7869], ["Sr", 0.7513, 0.8184, 0.5122], ["O", 0.5969, 0.65, 0.3864], ["Sr", 0.4966, 0.6838, 0.8468], ["O", 0.6233, 0.0597, 0.4698], ["Sr", 0.7899, 0.5151, 0.8529], ["O", 0.1292, 0.6365, 0.8942], ["Sr", 0.2451, 0.4795, 0.8643], ["O", 0.8799, 0.5664, 0.9119], ["Sr", 0.4358, 0.0467, 0.5184], ["Nb", 0.5253, 0.2621, 0.8661], ["O", 0.9943, 0.7585, 0.9432], ["Sr", 0.6823, 0.5687, 0.4419], ["Sr", 0.3396, 0.8393, 0.6844], ["O", 0.1022, 0.1492, 0.3907], ["Sr", 0.1733, 0.0639, 0.4483], ["Sr", 0.4816, 0.0047, 0.9386], ["O", 0.9538, 0.6217, 0.8147], ["O", 0.2037, 0.1235, 0.5158], ["Sr", 0.6116, 0.8907, 0.6002], ["O", 0.2961, 0.2523, 0.423], ["O", 0.2622, 0.9879, 0.9511], ["O", 0.789, 0.7651, 0.4181], ["O", 0.0904, 0.1516, 0.977], ["Sr", 0.1002, 0.9122, 0.5235], ["O", 0.7747, 0.4184, 0.4867], ["O", 0.6898, 0.0611, 0.633], ["Sr", 0.0442, 0.9392, 0.6678], ["O", 0.3979, 0.9097, 0.392], ["Sr", 0.3853, 0.715, 0.531], ["O", 0.5165, 0.9448, 0.7063], ["O", 0.2438, 0.0385, 0.676], ["O", 0.3253, 0.4459, 0.965], ["O", 0.9519, 0.5835, 0.7414], ["Sr", 0.4651, 0.1619, 0.6924], ["Sr", 0.0209, 0.9812, 0.9326], ["O", 0.6408, 0.3719, 0.8854], ["O", 0.3997, 0.5977, 0.8941], ["Sr", 0.5133, 0.24, 0.4371], ["Sr", 0.1644, 0.2436, 0.6964], ["O", 0.998, 0.3372, 0.7397], ["O", 0.3662, 0.3016, 0.8794], ["O", 0.7429, 0.6412, 0.5556], ["O", 0.9736, 0.1683, 0.6562], ["O", 0.9874, 0.9544, 0.4182], ["O", 0.65, 0.0924, 0.9807], ["O", 0.4968, 0.2468, 0.9496], ["Sr", 0.429, 0.7784, 0.4466], ["Nb", 0.768, 0.5673, 0.6042], ["Sr", 0.2639, 0.0806, 0.6067], ["Sr", 0.2983, 0.7485, 0.9299], ["Sr", 0.5292, 0.855, 0.7626], ["Sr", 0.6025, 0.4874, 0.5256], ["O", 0.3839, 0.5312, 0.8076], ["O", 0.7063, 0.7021, 0.6307], ["Sr", 0.261, 0.2616, 0.9405], ["Sr", 0.7812, 0.6585, 0.6928], ["Nb", 0.2993, 0.9381, 0.8453], ["O", 0.0826, 0.3763, 0.5047], ["Sr", 0.1197, 0.6987, 0.5998], ["O", 0.8357, 0.0096, 0.9008], ["O", 0.1301, 0.4398, 0.7992], ["O", 0.3453, 0.8256, 0.8088]]}, "definitions": "The barrier for holes is the channel's valence edge less the insulator's, and that for electrons is the insulator's conduction edge less the channel's. By our own rule, the glass's valence edge passes over one filled level for every 20 anions, which in oxides usually puts it 0.2 to 0.7 eV under the highest, and with nitrogen can put it further. Its conduction edge passes over up to as many empty levels that are spread over fewer than ten atoms.", "run_times": ["r²SCAN and HSE06 on the channel's crystal in our DFT code (8 atoms): 15 s on 16 vCPUs (AMD EPYC).", "melt, quench and vibrations of the glass with PET-MAD, 6 runs (94 atoms): 1,739 to 2,631 s each on 4 vCPUs (AMD EPYC).", "r²SCAN relaxation of the glass in our DFT code, 6 runs (94 atoms): 145 to 549 s each on 16 vCPUs (AMD EPYC, Intel Xeon).", "levels of the glass in our DFT code, once with HSE06 and twice with dielectric-dependent PBE0, 6 runs (94 atoms): 224 to 423 s each on 16 vCPUs (AMD EPYC, Intel Xeon).", "melt and quench of the insulator on the channel with PET-MAD, 10 runs (219 atoms): 458 to 4,685 s each on 16 vCPUs (AMD EPYC, Intel Xeon).", "r²SCAN relaxation of the stack in our DFT code, 10 runs (219 atoms): 253 to 476 s each on 16 vCPUs (AMD EPYC, Intel Xeon)."]}